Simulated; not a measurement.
{"formula": "Sm2Tl", "space_group": "Pmmn", "property": "plasma frequency and Fermi velocity", "method": {"name": "r²SCAN", "program": "Our DFT code and BoltzTraP2 26.3.1", "known_error": "In our tests on 28 metals, its plasma frequencies missed the measured ones by 13% in the median and were mostly too high, most of all in the magnets Fe and FeSn, at 1.7 and 2.6 times the measured."}, "notes": ["BoltzTraP2 interpolated the bands from 1796 irreducible k-points. The sums over the Fermi surface are at 300 K, without spin–orbit coupling. The plasma frequency is Drude's, unscreened. All electrons are taken to have one mean free path λ, which isn't calculated. Correlations that make electrons heavier are left out.", "These are the figures of the magnetic order that is given, and can change much with that order.", "The remaining notes are on the crystal's structure and ground state.", "Sm is calculated as trivalent, with its 4f electrons held in the core, so their moment and levels are left out. Its PAW file is pslibrary's, regenerated with an added f projector that was set by agreement with VASP.", "The ground state's values with spin–orbit coupling are our DFT code's without it, plus the changes that VASP finds in r²SCAN, since our DFT code can't add it with our PAW files that hold 4f electrons in the core.", "r²SCAN can give a metal moments that are too large, or that the real one lacks, and can choose the wrong order."], "caution": "The crystal's structure or ground state is in some doubt; see the notes after the results.", "structure": {"origin_choice": 2, "cell": {"a": 5.53, "b": 6.84, "c": 9.436}, "sites": [["Sm", "2a", 0.25, 0.25, 0.0755], ["Sm", "2b", 0.25, 0.75, 0.4047], ["Sm", "4e", 0.25, 0.5156, 0.7395], ["Tl", "2a", 0.25, 0.25, 0.416], ["Tl", "2b", 0.25, 0.75, 0.0762]], "relaxed_in": "r²SCAN", "starting_structure": "a measured one from the Crystallography Open Database"}, "values": {"plasma_frequency_eV": 1.91, "rms_fermi_velocity_1e5_m_per_s": 2.99, "resistivity_times_mean_free_path_1e-16_ohm_m2": 42.6, "lowest_plasma_frequency_eV": 1.83, "highest_plasma_frequency_eV": 2.0, "resistivity_times_mean_free_path_along_best_axis_1e-16_ohm_m2": 38.5, "resistivity_times_mean_free_path_along_worst_axis_1e-16_ohm_m2": 46.8, "spin_polarisation_of_current_percent": 26}, "ground_state": {"method": "r²SCAN", "program": "our DFT code", "energy_above_hull_meV_per_atom": 3, "magnetic_order_without_4f_moments": "ferromagnetic", "kind_of_order_is_decided_in_this_method": false}, "notes_on_the_results": {"notes": ["The plasma frequency is 2.00 eV along a, 1.91 along b and 1.83 along c, with a root mean square of 1.91.", "The resistivity times λ is 38.5 × 10⁻¹⁶ Ω m² along a, 43.3 along b and 46.8 along c, with a harmonic mean of 42.6.", "The mean plasma frequency is 1.52 eV for the majority spin and 1.16 eV for the minority spin, which add in squares. In these sums the two spins have 0.32 and 0.15 states per eV and atom, with root-mean-square velocities of 2.87 and 3.24 × 10⁵ m/s. With one relaxation time, the current's spin polarisation is 26%, in favour of the majority spin.", "The remaining notes are on the crystal's structure and ground state.", "The crystal's relaxation began in space group P6_3/mmc with 6 atoms in the primitive cell, and didn't keep that symmetry.", "The magnetic order is undecided, since the lowest states are too close to rank with confidence."]}, "run_times": {"this_property": ["Our DFT code, r²SCAN single point with band energies, 10 runs (12 atoms, 240 k-points, spin-polarised): from 38 s (bands at 52 k-points) to 97 s (bands at 898 k-points) on 16 vCPUs (AMD EPYC), summing to 11 min.", "BoltzTraP2, band interpolation and Boltzmann transport, 5 runs (12 atoms, 20 bands): from 2 s (52 irreducible k-points) to 19 s (1,796 irreducible k-points) on 4 vCPUs (AMD EPYC), summing to 32 s.", "Together these used 2.9 vCPU-hours."]}}